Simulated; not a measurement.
{"formula": "Cs3RhBr6", "space_group": "C2/m", "property": "spin–orbit splittings at the band edges", "method": {"name": "r²SCAN with spin–orbit coupling", "program": "dft", "known_error": "In our tests on 11 semiconductors with no atom heavier than tellurium, r²SCAN's split-off energies were typically 5% under the measured ones (in Carrier and Wei, arXiv:cond-mat/0403409), while its gaps are usually too narrow, and its spin splittings have had only one test against measurement (Sakano et al., arXiv:1205.3005)."}, "notes": ["The bands, and so the gap, were made self-consistent with spin–orbit coupling, with no atom moved.", "The crystal has an inversion, which with time reversal keeps every level twofold, so no band's spins are split.", "Coordinates of k are in the reciprocal axes of the conventional cell.", "The remaining notes are on the crystal's structure and ground state.", "In our tests on compounds of Rh, Ir, Pd, Pt or Au with oxygen or a halogen, the gap in r²SCAN+rVV10 was typically 30 to 50% narrower than HSE06's, which may itself be too wide."], "structure": {"cell": {"a": 13.424, "b": 7.731, "c": 8.504, "beta": 121.44}, "sites": [["Cs", "2a", 0, 0, 0], ["Cs", "4i", 0.2315, 0, 0.7375], ["Rh", "2d", 0, 0.5, 0.5], ["Br", "4i", 0.2958, 0, 0.2273], ["Br", "8j", 0.0519, 0.2732, 0.3465]], "relaxed_in": "r²SCAN+rVV10", "starting_structure": "a calculated one from the Alexandria database"}, "values": {"r²SCAN_gap_without_the_coupling_eV": 1.96, "r²SCAN_gap_with_the_coupling_eV": 1.87, "valence_top_at": "zone-boundary point k = (0.5, 0.5, −0.5)", "conduction_bottom_at": "zone-boundary point k = (1, 0, 0)", "valence_spin_splitting_meV": 0, "valence_spin_splitting_coefficient_α_eV_Å": 0, "conduction_spin_splitting_meV": 0, "conduction_spin_splitting_coefficient_α_eV_Å": 0}, "ground_state": {"method": "r²SCAN+rVV10", "program": "dft", "energy_above_hull_meV_per_atom": 61, "magnetic_order": "none"}, "notes_on_the_results": {"notes": ["Without the coupling, neither edge is a threefold level that lies clear of the other bands, so no split-off energy is given."]}, "run_times": {"this_property": ["r²SCAN single point, 2 runs (10 atoms): 11 s (3×3×3 k-mesh) and 37 s (120 k-points) on 4 vCPUs (Intel Xeon).", "r²SCAN single point with band energies (10 atoms, 3×3×3 k-mesh, bands at 77 k-points): 10 s on 16 vCPUs (Intel Xeon).", "r²SCAN single point with band energies (10 atoms, 3×3×3 k-mesh, bands at 42 k-points): 27 s on 4 vCPUs (Intel Xeon).", "r²SCAN+SOC single point with band energies (10 atoms, 3×3×3 k-mesh, with a search for the band edges over many further k-points): 16 s on 16 vCPUs (Intel Xeon).", "Together these used 12 vCPU-minutes."]}}